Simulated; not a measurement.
{"formula": "LiOH·H2O", "space_group": "C2/m", "property": "Bader charges", "method": {"name": "r²SCAN+rVV10, with Bader's analysis of the density", "program": "our DFT code", "known_error": "In our tests on over 100 crystals, our DFT code's and VASP's mean charges of an element differed by 0.01 e in the median, and by about 0.3 e at most, in perchlorates, where our DFT code's match a calculation with all the electrons."}, "notes": ["Sites are numbered by element in the order of the structure's list, and are given only where an element's atoms differ by 0.05 e or more.", "A Bader charge is not an oxidation state: in a salt it's usually smaller, and in an alloy it also counts how the atoms share the space.", "Our own script averages the atoms' charges, and gives any maximum of the density on a bond between two like atoms of a non-metal or metalloid to those atoms.", "The remaining notes are on the crystal's structure and ground state.", "The gap in r²SCAN+rVV10 is typically 20 to 30% too narrow, by our tests."], "caution": "The crystal's structure or ground state is in some doubt; see the notes after the results.", "values": {"mean_charges_e": {"Li": 0.89, "O": -1.36, "H": 0.61}, "charges_of_unlike_sites_e": {"H1": 0.56, "H2": 0.63}, "mean_basin_volumes_Å3": {"Li": 3.0, "O": 17.7, "H": 1.8}}, "structure": {"cell": {"a": 7.25, "b": 8.207, "c": 3.127, "beta": 109.19}, "sites": [["Li", "4g", 0, 0.1524, 0], ["O", "4h", 0, 0.2935, 0.5], ["O", "4i", 0.2158, 0, 0.0976], ["H", "4i", 0.2395, 0, 0.8108], ["H", "8j", 0.1127, 0.3687, 0.6457]], "relaxed_in": "r²SCAN+rVV10", "starting_structure": "a calculated one from the Materials Project"}, "ground_state": {"method": "r²SCAN+rVV10", "program": "our DFT code", "energy_above_hull_meV_per_atom": 0, "magnetic_order": "none"}, "notes_on_the_results": {"notes": ["The remaining notes are on the crystal's structure and ground state.", "Learned potentials relaxed some other structures of this formula and put them higher, and DFT didn't calculate them, so one may still be lower."]}, "run_times": {"this_property": ["Our DFT code, r²SCAN+rVV10 single point with Bader charges (12 atoms, 432 k-points): 5 s on 16 vCPUs (AMD EPYC)."]}}